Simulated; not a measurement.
{"step": "CH2CHC* → CH2* + CHC*", "face": "CoSi(100)", "about": "Part of a network of reactions for the thermal atomic layer deposition of CoSi on itself. The slab was cut from the crystal at rev-vdW-DF2's lattice (a = 4.419 Å), and is 7.5 Å thick, with its lowest 50% of atoms held and Co and Si outermost. In rev-vdW-DF2 it had the lowest surface energy, by only 1 to 3%, of 29 endings of 6 low-index faces that aren't polar, each in its smallest cell, at chemical potentials midway between those of the film's equilibria with its two neighbouring solids. In rev-vdW-DF2's tests of this slab with Cl, CO and an adatom, a finer k-mesh than the energies' moved an energy of adsorption by up to 0.008 eV (0.5%), a wider cell (where the site was the same) by 0.005 eV (0.3%), and more held layers by 0.01 eV (0.7%), where the percentages are of those energies' mean size. The clean slab has no moment in rev-vdW-DF2, but r²SCAN+rVV10 has a magnetic state that is 20 meV an atom lower, which isn't used.", "method": "Plane-wave PAW DFT in our DFT code. rev-vdW-DF2 made the structures and vibrations, from starts that learned potentials proposed, and r²SCAN+rVV10, optB88-vdW and RPBE are single points on those structures. optB88-vdW is close kin to rev-vdW-DF2, so their agreement shows little, and RPBE has no dispersion, so it binds large fragments too weakly. A star marks what is adsorbed. Each fragment is alone in its cell on a clean face, where a film that grows is crowded and rough. Energies are electronic, with no zero-point energy unless they say so. The slab is Co48Si48, with its lowest 48 atoms held, in a cell of 1.17 nm² by 22.5 Å, with a dipole correction. Its k-mesh is 2×2 shifted for structures and 3×3 for energies, which are extrapolated from a Gaussian smearing of 0.2 eV. Each energy had a search for lower electronic states. rev-vdW-DF2's also tested for a magnet, and the other methods have spin only where it found one. Wavenumbers are with the slab held still, so by the reduced mass the stretch of a bond to one of its atoms is too low, by up to about half where that atom is much the lighter. Reactants and products are each at their lowest found, and apart, from runs that aren't among those timed here. Atoms count as bonded within 1.22 times the sum of their covalent radii plus 0.1 Å, and hollows of different stacking aren't told apart.", "search": "The learned potential PET-MAD began 18 scans and 40 guesses with the bonds half made, and refined the lowest, which it also tried at 24 other places. Another learned potential climbed from 32 copies of the lowest tops. DFT tried 3 of the lowest paths, and a lower one may exist. Moves between sites and conformers are taken to be faster than the step. One calculator jumped between all these structures, which is the likely cause of any warning on its trajectory's energy.", "known_errors": ["Against 15 barriers of small molecules on Ru, Rh, Ir and NiAl, derived from measurements (three are those of functionals that match molecular beams, one of them RPBE), the mean absolute error was 0.41 eV (46% of the mean size) in rev-vdW-DF2, 0.50 (55%) in r²SCAN+rVV10, 0.35 (39%) in optB88-vdW and 0.16 (18%) in RPBE. On average rev-vdW-DF2 put the 7 from the gas 0.56 eV (77%) too low, the 5 splittings on the surface 0.29 eV (31%) too low and the 3 recombinations 0.28 eV (22%) too high. In rev-vdW-DF2, 29 differences between them of over 0.2 eV (0.87 on average) were 58% off, and 86% had the right sign. So rev-vdW-DF2 missed our pass mark (0.2 eV and 25%, with differences under 50% off and 85% right in sign). RPBE met it. Trends between faces are barely tested. No measured case had a halogen, a precursor or a large ligand, or was on Mo or a silicide.", "A random 162 steps were searched again on PET-MAD alone, about three times as hard and from another seed. In rev-vdW-DF2 its top was over 0.1 eV lower (about 14% of a typical barrier) in 24, and that much higher in 11. Only 10 of the lower ones were converged saddles that lead to the products, and those were at most 0.5 eV lower.", "As a test of the program alone, VASP made r²SCAN+rVV10 single points on the same structures for 1099 steps of smaller fragments without spin. Its barriers differed from our DFT code's by a mean 0.004 eV (0.6% of their mean size), and by at most 0.03."], "outcome": "The top is a saddle that was converged on DFT's forces, with a negative curvature along its mode. DFT relaxations from its two sides gave the structures before and after it. Those could stop at 0.05 eV/Å, so either may be a shelf and no true minimum.", "top_above_the_reactants_eV": {"rev-vdW-DF2": 1.49, "r²SCAN+rVV10": 1.48, "optB88-vdW": 1.53, "RPBE": 1.53, "range": "0.05 eV, 3% of their mean size (0.05 eV without RPBE)"}, "reaction_energy_eV": {"rev-vdW-DF2": 0.9, "r²SCAN+rVV10": 0.89, "optB88-vdW": 0.83, "RPBE": 0.67, "range": "0.23 eV, 28% of their mean size (0.07 eV without RPBE)", "signs": "agree"}, "rates": {"about": "By transition-state theory, at kT/h over the highest in free energy of the top and the two sides, with no tunnelling, diffusion or count of equivalent paths. Where two fragments meet, a constant is per site, and is to be multiplied by both coverages. The adsorbate's atoms vibrate harmonically on a rigid slab, with imaginary modes and those under 50 cm⁻¹ raised to that, which understates the entropy of what is loosely bound.", "°C": [200, 300, 400], "forward": {"rev-vdW-DF2_zero_point_change_to_the_top_eV": -0.11, "rev-vdW-DF2_prefactor_over_the_top_at_300_°C_per_s": "5.6e+12", "log10_rate_constant_per_s": {"rev-vdW-DF2": [-2.0, 0.6, 2.5], "r²SCAN+rVV10": [-1.9, 0.7, 2.5], "optB88-vdW": [-2.4, 0.3, 2.2], "RPBE": [-2.4, 0.3, 2.2], "range": [0.5, 0.4, 0.3], "range_without_RPBE": [0.5, 0.4, 0.3]}}, "backward": {"rev-vdW-DF2_zero_point_change_to_the_top_eV": 0.0, "rev-vdW-DF2_prefactor_over_the_top_at_300_°C_per_s": "1.3e+12", "log10_rate_constant_per_s": {"rev-vdW-DF2": [5.9, 7.0, 7.7], "r²SCAN+rVV10": [5.9, 7.0, 7.7], "optB88-vdW": [4.7, 6.0, 6.9], "RPBE": [3.1, 4.6, 5.7], "range": [2.8, 2.4, 2.0], "range_without_RPBE": [1.2, 1.0, 0.8]}}}, "in_rev-vdW-DF2": {"apart": {"CH2CHC*": "C to 2 Co and 2 Si; C to 1 Co (×2)", "CH2*": "C to 1 Co and 1 Si", "CHC*": "C to 1 Co and 1 Si; C to 1 Co"}, "along_the_path": {"before": {"eV_against_the_top_on_the_structures_mesh": -1.31, "parting_C2–C4_Å": 1.4, "bonded": "C to 2 Co and 2 Si; C to 1 Co (×2)"}, "top": {"eV_against_the_top_on_the_structures_mesh": 0.0, "parting_C2–C4_Å": 2.14, "bonded": "C to 2 Co and 2 Si; C to 1 Co and 1 Si (×2)"}, "after": {"eV_against_the_top_on_the_structures_mesh": -0.1, "parting_C2–C4_Å": 2.61, "bonded": "C to 2 Co and 2 Si; C to 1 Co and 1 Si (×2)"}}, "at_the_top": {"bonds_to_the_slab_Å": {"C1–Si(s)": [1.85, 1.95], "C1–Co(s)": [2.15, 2.24], "C2–Co(s)": [1.9], "C2–Si(s)": [2.31], "C4–Si(s)": [1.88], "C4–Co(s)": [2.07]}, "own_bonds_Å": {"C1–C2": 1.42, "C2–H3": 1.1, "C4–H5": 1.1, "C4–H6": 1.1}, "bader_charge_e": -2.26, "bader_charges_e": {"C1": -1.42, "C2": -0.17, "H3": 0.07, "C4": -0.83, "H5": 0.05, "H6": 0.05}, "work_function_eV": {"clean": 4.79, "with_it": 4.48}, "d_band_centre_of_the_bonded_atoms_when_clean_eV": -1.15, "largest_move_of_a_slab_atom_Å": 0.31, "wavenumbers_cm-1": "254i 233 313 338 434 479 518 547 647 769 814 894 1054 1179 1324 2939 2995 3031", "structure_Å": "C1 0.00 0.00 0.59; C2 -0.10 -1.24 1.27; H3 0.42 -1.48 2.21; C4 -2.09 -1.93 1.62; H5 -2.26 -2.80 2.26; H6 -1.97 -1.02 2.22; Co(s) -1.54 -0.08 -0.91; Si(s) 0.61 -1.07 -0.92; Si(s) 0.01 1.80 0.17; Co(s) 2.09 0.51 -0.01; Co(s) -0.84 -2.53 0.08; Si(s) -3.15 -1.53 0.11"}}, "run_times": ["a search for a fragment's poses with the learned potential PET-MAD (102 atoms): 828 s on 16 vCPUs (AMD EPYC).", "a search for a step's saddles with the learned potential PET-MAD (102 atoms): 950 s on 16 vCPUs (AMD EPYC).", "rev-vdW-DF2 search for a saddle and its ends in our DFT code, with the learned potential PET-MAD choosing the steps (102 atoms): 1,031 s on 16 vCPUs (AMD EPYC).", "rev-vdW-DF2 relaxation of a slab in our DFT code (96 atoms): 26 s on 16 vCPUs (AMD EPYC).", "rev-vdW-DF2 single point on a slab in our DFT code, with a search for lower electronic states, 3 runs (96 to 102 atoms): 20 to 718 s each on 16 vCPUs (AMD EPYC).", "r²SCAN+rVV10 single point on a slab in our DFT code, with a search for lower electronic states, 2 runs (96 to 102 atoms): 140 to 209 s each on 16 vCPUs (AMD EPYC).", "optB88-vdW single point on a slab in our DFT code, with a search for lower electronic states, 2 runs (96 to 102 atoms): 38 to 99 s each on 16 vCPUs (AMD EPYC).", "RPBE single point on a slab in our DFT code, with a search for lower electronic states, 2 runs (96 to 102 atoms): 33 to 68 s each on 16 vCPUs (AMD EPYC).", "searches for saddles and their ends with a learned potential, and not DFT (102 atoms): 7 s on one shared H100.", "rev-vdW-DF2 force constants of an adsorbate by finite differences in our DFT code (102 atoms): 752 s on 16 vCPUs (AMD EPYC)."]}